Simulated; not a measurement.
{"step": "Al(CH3CH(CH3)O)* → Al* + CH3CH(CH3)O*", "face": "Al₃Ti(110)", "about": "Part of a network of reactions for the thermal atomic layer deposition of Al3Ti on itself. The slab was cut from the crystal at rev-vdW-DF2's lattice (a = 3.833, c = 8.610 Å), and is 8.1 Å thick, with its lowest 57% of atoms held and Al outermost. In rev-vdW-DF2 it had the lowest surface energy of 23 endings of 9 low-index faces that aren't polar, each in its smallest cell, at chemical potentials midway between those of the film's equilibria with its two neighbouring solids. In rev-vdW-DF2's tests of this slab with Cl, CO and an adatom, a finer k-mesh than the energies' moved an energy of adsorption by up to 0.03 eV (1.9%), a wider cell (where the site was the same) by 0.007 eV (0.5%), and more held layers by 0.07 eV (4.5%), where the percentages are of those energies' mean size.", "method": "Plane-wave PAW DFT in our DFT code. rev-vdW-DF2 made the structures and vibrations, from starts that learned potentials proposed, and r²SCAN+rVV10, optB88-vdW and RPBE are single points on those structures. optB88-vdW is close kin to rev-vdW-DF2, so their agreement shows little, and RPBE has no dispersion, so it binds large fragments too weakly. A star marks what is adsorbed. Each fragment is alone in its cell on a clean face, where a film that grows is crowded and rough. Energies are electronic, with no zero-point energy unless they say so. The slab is Al66Ti18, with its lowest 48 atoms held, in a cell of 1.40 nm² by 27.5 Å, with a dipole correction. Its k-mesh is 2×2 shifted for structures and 3×3 shifted for energies, which are extrapolated from a Gaussian smearing of 0.2 eV. Each energy had a search for lower electronic states. rev-vdW-DF2's also tested for a magnet, and the other methods have spin only where it found one. Wavenumbers are with the slab held still, so by the reduced mass the stretch of a bond to one of its atoms is too low, by up to about half where that atom is much the lighter. Reactants and products are each at their lowest found, and apart, from runs that aren't among those timed here. Atoms count as bonded within 1.22 times the sum of their covalent radii plus 0.1 Å, and hollows of different stacking aren't told apart.", "search": "The learned potential PET-MAD began 18 scans and 40 guesses with the bonds half made, and refined the lowest, which it also tried at 24 other places. Another learned potential climbed from 32 copies of the lowest tops. DFT tried 3 of the lowest paths, and a lower one may exist. Moves between sites and conformers are taken to be faster than the step. One calculator jumped between all these structures, which is the likely cause of any warning on its trajectory's energy.", "known_errors": ["Against 15 barriers of small molecules on Ru, Rh, Ir and NiAl, derived from measurements (three are those of functionals that match molecular beams, one of them RPBE), the mean absolute error was 0.41 eV (46% of the mean size) in rev-vdW-DF2, 0.50 (55%) in r²SCAN+rVV10, 0.35 (39%) in optB88-vdW and 0.16 (18%) in RPBE. On average rev-vdW-DF2 put the 7 from the gas 0.56 eV (77%) too low, the 5 splittings on the surface 0.29 eV (31%) too low and the 3 recombinations 0.28 eV (22%) too high. In rev-vdW-DF2, 29 differences between them of over 0.2 eV (0.87 on average) were 58% off, and 86% had the right sign. So rev-vdW-DF2 missed our pass mark (0.2 eV and 25%, with differences under 50% off and 85% right in sign). RPBE met it. Trends between faces are barely tested. No measured case had a halogen, a precursor or a large ligand, or was on Mo or a silicide.", "In all 26 whole reactions that were checked against tabulated enthalpies (of metal halides, carbonyls and RuO₄), all four methods put the way from the gaseous precursor to the film too far uphill, by a mean 1.6 to 1.9 eV a molecule (47% to 57% of the mean size). Their spread doesn't show this error, and how it's shared among the steps is unknown.", "A random 162 steps were searched again on PET-MAD alone, about three times as hard and from another seed. In rev-vdW-DF2 its top was over 0.1 eV lower (about 14% of a typical barrier) in 24, and that much higher in 11. Only 10 of the lower ones were converged saddles that lead to the products, and those were at most 0.5 eV lower.", "As a test of the program alone, VASP made r²SCAN+rVV10 single points on the same structures for 1099 steps of smaller fragments without spin. Its barriers differed from our DFT code's by a mean 0.004 eV (0.6% of their mean size), and by at most 0.03."], "outcome": "The top is a saddle that was converged on DFT's forces, with a negative curvature along its mode. DFT relaxations from its two sides gave the structures before and after it. Those could stop at 0.05 eV/Å, so either may be a shelf and no true minimum.", "top_above_the_reactants_eV": {"rev-vdW-DF2": 0.5, "r²SCAN+rVV10": 0.53, "optB88-vdW": 0.52, "RPBE": 0.76, "range": "0.26 eV, 45% of their mean size (0.03 eV without RPBE)"}, "reaction_energy_eV": {"rev-vdW-DF2": -0.09, "r²SCAN+rVV10": -0.05, "optB88-vdW": -0.09, "RPBE": 0.09, "range": "0.18 eV, of values near zero (0.04 eV without RPBE)", "signs": "differ, but only by RPBE's"}, "rates": {"about": "By transition-state theory, at kT/h over the highest in free energy of the top and the two sides, with no tunnelling, diffusion or count of equivalent paths. Where two fragments meet, a constant is per site, and is to be multiplied by both coverages. The adsorbate's atoms vibrate harmonically on a rigid slab, with imaginary modes and those under 50 cm⁻¹ raised to that, which understates the entropy of what is loosely bound.", "°C": [200, 300, 400], "forward": {"rev-vdW-DF2_zero_point_change_to_the_top_eV": -0.03, "rev-vdW-DF2_prefactor_over_the_top_at_300_°C_per_s": "8.0e+11", "log10_rate_constant_per_s": {"rev-vdW-DF2": [6.8, 7.7, 8.3], "r²SCAN+rVV10": [6.5, 7.4, 8.1], "optB88-vdW": [6.7, 7.6, 8.3], "RPBE": [4.1, 5.5, 6.4], "range": [2.7, 2.2, 1.9], "range_without_RPBE": [0.3, 0.3, 0.2]}}, "backward": {"rev-vdW-DF2_zero_point_change_to_the_top_eV": -0.02, "rev-vdW-DF2_prefactor_over_the_top_at_300_°C_per_s": "4.6e+12", "log10_rate_constant_per_s": {"rev-vdW-DF2": [6.5, 7.6, 8.4], "r²SCAN+rVV10": [6.6, 7.6, 8.4], "optB88-vdW": [6.3, 7.4, 8.2], "RPBE": [5.7, 6.9, 7.8], "range": [0.9, 0.7, 0.6], "range_without_RPBE": [0.3, 0.2, 0.2]}}}, "in_rev-vdW-DF2": {"apart": {"Al(CH3CH(CH3)O)*": "Al to 4 Al and 1 Ti", "Al*": "Al to 5 Al", "CH3CH(CH3)O*": "O to 2 Al"}, "along_the_path": {"before": {"eV_against_the_top_on_the_structures_mesh": -0.42, "parting_Al1–O12_Å": 1.84, "bonded": "Al to 5 Al and 1 Ti; O to 1 Al"}, "top": {"eV_against_the_top_on_the_structures_mesh": 0.0, "parting_Al1–O12_Å": 2.03, "bonded": "Al to 4 Al and 1 Ti; O to 2 Al"}, "after": {"eV_against_the_top_on_the_structures_mesh": -0.06, "parting_Al1–O12_Å": 2.79, "bonded": "Al to 4 Al and 1 Ti; O to 2 Al"}}, "at_the_top": {"bonds_to_the_slab_Å": {"Al1–Ti(s)": [2.58], "Al1–Al(s)": [2.83, 2.85, 2.88, 2.9], "O12–Al(s)": [2.05, 2.18]}, "own_bonds_Å": {"C2–C6": 1.52, "C6–C8": 1.52, "Al1–O12": 2.03, "C6–O12": 1.48}, "bader_charge_e": -0.7, "bader_charges_e": {"Al1": 0.3, "C2": 0.02, "C6": 0.4, "C8": 0.02, "O12": -1.48}, "work_function_eV": {"clean": 4.3, "with_it": 3.74}, "d_band_centre_of_the_bonded_atoms_when_clean_eV": 1.23, "moment_of_the_cell_μB": 0.33, "largest_move_of_a_slab_atom_Å": 0.08, "wavenumbers_cm-1": "20i 40 46 97 111 142 174 218 237 255 285 385 444 505 747 879 907 921 1075 1131 1153 1304 1322 1353 1367 1425 1429 1439 1448 2909 2928 2931 2998 3000 3009 3015", "structure_Å": "Al1 0.00 0.00 1.22; C2 -1.18 -2.60 3.60; H3 -1.21 -3.25 4.49; H4 -2.07 -2.82 2.99; H5 -1.24 -1.55 3.94; C6 0.09 -2.84 2.82; H7 0.11 -3.88 2.43; C8 1.36 -2.55 3.59; H9 2.25 -2.73 2.97; H10 1.37 -1.51 3.94; H11 1.42 -3.21 4.47; O12 0.07 -1.99 1.60; Ti(s) -0.03 0.00 -1.35; Al(s) -1.40 -2.16 -0.01; Al(s) 1.36 2.23 0.02; Al(s) 1.36 -2.18 0.02; Al(s) -1.40 2.22 0.01"}}, "doubts": ["Some of these results are doubtful; see the notes after them."], "notes_on_the_results": {"doubts": ["The top has a moment in r²SCAN+rVV10 that differs from rev-vdW-DF2's by over 2 μB, so that energy may include the slab's own magnetism."]}, "run_times": ["a search for a fragment's poses with the learned potential PET-MAD (96 atoms): 1,006 s on 16 vCPUs (Intel Xeon).", "a search for a step's saddles with the learned potential PET-MAD (96 atoms): 1,112 s on 16 vCPUs (Intel Xeon).", "rev-vdW-DF2 search for a saddle and its ends in our DFT code, with the learned potential PET-MAD choosing the steps, 2 runs (96 atoms): 129 to 2,352 s each on 16 vCPUs (AMD EPYC, Intel Xeon).", "rev-vdW-DF2 relaxation of a slab in our DFT code (84 atoms): 22 s on 16 vCPUs (AMD EPYC).", "rev-vdW-DF2 single point on a slab in our DFT code, with a search for lower electronic states, 3 runs (84 to 96 atoms): 15 to 313 s each on 16 vCPUs (AMD EPYC).", "r²SCAN+rVV10 single point on a slab in our DFT code, with a search for lower electronic states, 2 runs (84 to 96 atoms): 85 to 1,613 s each on 16 vCPUs (AMD EPYC, Intel Xeon).", "optB88-vdW single point on a slab in our DFT code, with a search for lower electronic states, 2 runs (84 to 96 atoms): 29 to 637 s each on 16 vCPUs (AMD EPYC, Intel Xeon).", "RPBE single point on a slab in our DFT code, with a search for lower electronic states, 2 runs (84 to 96 atoms): 21 to 418 s each on 16 vCPUs (AMD EPYC).", "searches for saddles and their ends with a learned potential, and not DFT (96 atoms): 28 s on one shared H100.", "rev-vdW-DF2 force constants of an adsorbate by finite differences in our DFT code, 2 runs (96 atoms): 467 to 473 s each on 16 vCPUs (AMD EPYC)."]}